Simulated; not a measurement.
{"material": "PdH on GaN(10-10)", "family": "contacts to nitride semiconductors", "design": {"semiconductor": "GaN", "face": "(10-10)", "contact": "PdH"}, "name": "PdH on GaN(10-10)", "semiconductor": "GaN", "semiconductor_face": "(10-10)", "contact": "PdH", "contact_structure": "relaxed from COD 1539199", "contact_space_group": "Fm-3m", "spin": "none, so any magnetic order is left out", "terminating_element": null, "segregated_element": null, "method": "Periodic cells of alternating semiconductor and contact, each with two interfaces and its own orientation of the contact, which takes the strain. The learned potential PET-MAD chose each cell's endings and arrangement. Our DFT code then relaxed all but the semiconductor's middle in r²SCAN (PAW, 480 eV). A barrier joins r²SCAN's Fermi level to the bulk's HSE06 band edges through the electrostatic potential in that middle, with spin–orbit coupling in the valence edge. It and the interface energy are means of the cell's two interfaces. The interface energy is against the bulk semiconductor and the strained contact, whose strain energy is the learned potential's, at the chemical potentials given, which are in the middle of any range that is left free, and against the pure element for any added atoms. That with no reservoir has each cell at the potentials that favour it least, of those that the two crystals allow. A relaxation has settled once its forces are under 0.12 eV/Å and the next step promises under 0.03 eV, or once they are under 0.35 eV/Å and two steps have gained under 0.03 eV.", "check_against_measurements": {"summary": "This method failed its comparison with measurements on such contacts. Against published electron barriers of 13 contacts on GaN and AlN, it was 1.16 eV off (root mean square), though studies of n-type and p-type layers differ by more than that among themselves. Within one study, the difference between two contacts was 1.00 eV off, which is worse than the 0.42 eV of predicting none. AlGaN₂, BN, most compounds and interface energies are unchecked. That comparison came before the search was made to favour stoichiometric faces, and a rerun of most of its cases was still worse than predicting none. The calculated gaps of GaN and AlN are 3.15 and 5.61 eV, against a measured 3.43 (Liu et al., MRS Proceedings) and 6.02 (Physical Review B 82, 075208, 2010). So these values are this method's, and aren't known to be a real contact's.", "properties": {}}, "notes": ["every interface is clean and at 0 K; the search lets the outer 3 to 4 Å of each crystal mix, which for a reactive metal can take up most or all of the contact, as that may be only 11 Å thick", "the search is short and can miss the lowest arrangement, and the barriers have no image lowering or band bending", "the k-mesh is shifted to leave out the zone's centre, so states at a band's very edge aren't sampled; a negative barrier means that the Fermi level lies in the band, and its size is rough", "VASP supplied the band edges' small steps from the k-mesh to the true extrema, and the spin–orbit shift", "in choosing the cells, any more or less N than a stoichiometric face has was priced at whichever end of the semiconductor's range of chemical potentials favours it least"], "electron_barrier_eV": 1.2, "hole_barrier_eV": 1.95, "hse06_band_gap_eV": 3.15, "interface_energy_J_per_m2": 0.85, "interface_energy_with_no_reservoir_J_per_m2": 0.94, "values_are": "means over the cells", "cells_without_a_result": 0, "barrier_standard_error_eV": 0.16, "barrier_standard_error_is": "from the 0.27 eV by which such a contact's cells usually scatter", "chemical_potentials_against_the_elements_eV": {"Ga": -0.65, "N": -0.65, "Pd": -0.07, "H": -0.07}, "cells": [{"contact_face": "(311)", "contact_strains_percent": [-1.7, -3.4], "area_angstrom2": 66.2, "formula": "H49Ga64N64Pd45", "electron_barrier_eV": 1.21, "hole_barrier_eV": 1.94, "interface_energy_J_per_m2": 0.95, "rough_electron_barriers_at_the_semiconductors_upper_and_lower_faces_from_the_field_in_its_middle_eV": [1.34, 1.08], "k_mesh": [4, 4, 1], "largest_force_eV_per_angstrom": 0.084, "relaxation_settled": true, "thickest_mixed_layer_angstrom": 0.0, "contact_atoms": 94, "contact_atoms_over_3.6_angstrom_from_the_semiconductors": 61, "structure_from_the_learned_potential": {"lattice_angstrom": [[-6.377, 0.0, 0.0], [-3.188, -10.388, 0.0], [1.349, -4.265, 34.938]], "species": ["Pd", "Pd", "Pd", "Pd", "Pd", "H", "H", "H", "H", "H", "Pd", "Pd", "Pd", "Pd", "Pd", "H", "H", "H", "H", "H", "Pd", "Pd", "Pd", "H", "Pd", "Pd", "H", "H", "H", "H", "Ga", "N", "Ga", "Ga", "Ga", "N", "N", "N", "N", "N", "N", "Ga", "Ga", "Ga", "Ga", "N", "Ga", "Ga", "Ga", "N", "Ga", "N", "N", "N", "N", "N", "N", "N", "Ga", "Ga", "Ga", "Ga", "Ga", "N", "Ga", "N", "Ga", "N", "Ga", "N", "Ga", "N", "Ga", "N", "Ga", "N", "Ga", "N", "Ga", "N", "Ga", "N", "Ga", "N", "Ga", "N", "Ga", "N", "Ga", "N", "Ga", "N", "Ga", "N", "Ga", "N", "Ga", "N", "Ga", "N", "Ga", "N", "Ga", "N", "Ga", "N", "Ga", "N", "Ga", "N", "Ga", "N", "Ga", "N", "Ga", "N", "Ga", "N", "Ga", "N", "Ga", "N", "Ga", "N", "Ga", "N", "Ga", "Ga", "Ga", "Ga", "N", "N", "N", "N", "N", "N", "N", "N", "Ga", "Ga", "Ga", "Ga", "Ga", "Ga", "N", "Ga", "Ga", "N", "N", "N", "N", "N", "N", "N", "Ga", "Ga", "Ga", "Ga", "H", "H", "H", "Pd", "H", "Pd", "Pd", "Pd", "H", "H", "Pd", "H", "H", "H", "Pd", "Pd", "Pd", "Pd", "Pd", "H", "H", "H", "H", "H", "Pd", "Pd", "Pd", "Pd", "Pd", "H", "H", "H", "H", "H", "Pd", "Pd", "Pd", "Pd", "Pd", "H", "H", "H", "H", "H", "Pd", "Pd", "Pd", "Pd", "Pd", "H", "H", "H", "H", "H", "Pd", "Pd", "Pd", "Pd", "Pd", "H", "H", "H", "H", "H"], "cartesian_positions_angstrom": [[-7.48, -9.952, -15.017], [-2.321, -1.64, -14.955], [-4.895, -5.816, -14.879], [-6.852, -3.755, -14.852], [-2.985, -7.819, -14.85], [-6.704, -5.624, -14.61], [-9.452, -9.904, -14.501], [-4.479, -1.59, -14.312], [-4.6, -7.511, -13.924], [-2.17, -3.487, -13.702], [-4.776, -9.587, -13.716], [-6.836, -7.525, -13.597], [-6.109, -1.298, -13.578], [-4.143, -3.241, -13.528], [-2.398, -5.409, -13.322], [-8.589, -7.247, -13.208], [-1.653, -1.202, -12.794], [-5.783, -2.948, -12.859], [-4.18, -4.891, -12.645], [-6.916, -9.277, -12.5], [-8.684, -9.249, -12.376], [-3.387, -0.613, -12.351], [-5.95, -4.89, -12.299], [-6.154, -6.688, -12.236], [-1.675, -2.834, -12.13], [-4.45, -7.266, -12.15], [-4.07, -9.021, -12.072], [-1.489, -4.692, -11.839], [-7.95, -7.403, -10.976], [-4.833, -2.335, -10.977], [-4.808, 0.015, -10.219], [-1.584, -1.977, -10.09], [-7.946, -5.16, -10.072], [-1.651, -0.082, -10.083], [-4.815, -5.229, -10.028], [-4.795, -1.946, -10.029], [-4.743, -7.12, -9.997], [-7.95, -7.095, -9.998], [-3.22, -9.766, -9.248], [-3.194, -4.537, -9.231], [-6.412, -9.741, -9.226], [-3.168, -2.595, -9.202], [-6.327, -7.799, -9.192], [-3.191, -7.816, -9.182], [-6.404, -2.588, -9.168], [-6.386, -4.526, -9.143], [-6.382, -0.007, -7.363], [-3.188, -5.209, -7.353], [-3.2, -0.005, -7.358], [-3.193, -1.96, -7.36], [-6.379, -5.209, -7.312], [-3.174, -7.163, -7.344], [-6.372, -7.16, -7.345], [-6.379, -1.954, -7.338], [-7.979, -9.75, -6.451], [-4.788, -9.751, -6.453], [-4.775, -4.556, -6.438], [-1.604, -4.552, -6.438], [-4.782, -2.597, -6.432], [-7.963, -7.794, -6.428], [-1.6, -2.593, -6.43], [-4.776, -7.792, -6.43], [-1.596, -5.194, -4.591], [-7.97, -7.15, -4.596], [-4.78, -5.195, -4.59], [-4.782, -7.151, -4.599], [-7.972, -10.387, -4.598], [-4.782, -1.955, -4.6], [-4.783, -10.386, -4.599], [-1.596, -1.954, -4.599], [-3.188, -7.789, -3.682], [-3.188, -9.746, -3.682], [-6.377, -7.789, -3.682], [-6.377, -9.746, -3.682], [-6.377, -2.595, -3.682], [-6.377, -4.552, -3.682], [-3.188, -2.595, -3.682], [-3.188, -4.552, -3.682], [-6.377, -5.192, -1.841], [-6.377, -7.148, -1.841], [-3.188, -5.192, -1.841], [-3.188, -7.148, -1.841], [-6.377, -10.386, -1.841], [-3.188, -1.955, -1.841], [-3.188, -10.386, -1.841], [-6.377, -1.955, -1.841], [-7.971, -7.789, -0.92], [-7.971, -9.746, -0.92], [-4.783, -7.789, -0.92], [-4.783, -9.746, -0.92], [-4.783, -2.595, -0.92], [-4.783, -4.552, -0.92], [-1.594, -2.595, -0.92], [-1.594, -4.552, -0.92], [-4.783, -5.192, 0.92], [-4.783, -7.148, 0.92], [-1.594, -5.192, 0.92], [-7.971, -7.148, 0.92], [-4.783, -10.386, 0.92], [-1.594, -1.955, 0.92], [-7.971, -10.386, 0.92], [-4.783, -1.955, 0.92], [-6.377, -7.789, 1.841], [-6.377, -9.746, 1.841], [-3.188, -7.789, 1.841], [-3.188, -9.746, 1.841], [-3.188, -2.595, 1.841], [-3.188, -4.552, 1.841], [-6.377, -2.595, 1.841], [-6.377, -4.552, 1.841], [-3.188, -5.192, 3.682], [-3.188, -7.148, 3.682], [-6.377, -5.192, 3.682], [-6.377, -7.148, 3.682], [-3.188, -10.386, 3.682], [-6.377, -1.955, 3.682], [-6.377, -10.386, 3.682], [-3.188, -1.955, 3.682], [-4.782, -7.785, 4.604], [-4.783, -9.742, 4.59], [-7.971, -7.785, 4.599], [-7.974, -9.741, 4.586], [-1.59, -2.595, 4.597], [-1.593, -4.551, 4.598], [-4.785, -2.597, 4.596], [-4.782, -4.554, 4.601], [-4.793, 0.009, 6.412], [-1.599, 0.007, 6.42], [-7.962, -5.184, 6.434], [-4.775, -5.189, 6.44], [-4.791, -1.95, 6.442], [-7.971, -7.141, 6.446], [-1.583, -1.952, 6.445], [-4.779, -7.145, 6.458], [-6.389, -9.726, 7.306], [-3.196, -9.739, 7.328], [-3.178, -4.557, 7.35], [-6.367, -4.555, 7.355], [-3.189, -2.608, 7.325], [-6.383, -7.778, 7.362], [-3.18, -7.782, 7.372], [-6.37, -2.602, 7.378], [-3.244, 0.011, 9.121], [-6.374, 0.001, 9.155], [-3.188, -1.916, 9.141], [-3.134, -5.179, 9.207], [-6.389, -5.175, 9.207], [-6.396, -7.133, 9.236], [-3.17, -7.129, 9.242], [-6.37, -1.936, 9.261], [-4.819, -9.712, 9.935], [-4.757, -4.46, 9.995], [-7.995, -9.754, 10.021], [-1.571, -4.503, 10.052], [-1.626, -2.606, 10.064], [-4.789, -7.758, 10.114], [-4.732, -2.503, 10.176], [-7.971, -7.844, 10.186], [-4.851, -10.104, 10.88], [-4.73, -4.767, 10.976], [-3.16, -0.496, 12.013], [-4.948, -0.172, 12.016], [-3.741, -6.683, 12.121], [-7.602, -4.384, 12.207], [-3.088, -2.264, 12.209], [-5.494, -6.416, 12.292], [-6.229, -3.077, 12.341], [-7.378, -6.256, 12.323], [-3.793, -8.525, 12.369], [-0.31, 0.036, 12.468], [-5.814, -8.319, 12.594], [-3.273, -4.032, 12.726], [-7.598, -7.94, 12.76], [-0.543, -1.702, 13.306], [-4.987, -3.873, 13.404], [-3.056, -5.985, 13.591], [-5.761, -10.044, 13.504], [-7.698, -10.236, 13.836], [-7.255, -4.136, 13.892], [-2.182, -1.537, 14.351], [-4.92, -5.476, 14.404], [-3.016, -7.785, 14.51], [-4.37, -1.423, 14.752], [-2.892, -9.634, 14.728], [-6.832, -5.624, 14.784], [-2.369, -3.433, 14.773], [-4.958, -7.696, 14.954], [-4.294, -3.16, 15.697], [-6.764, -7.408, 15.643], [-6.181, -1.435, 15.06], [-2.334, -5.465, 15.529], [-5.122, -9.538, 15.33], [-4.265, -5.118, 16.07], [-6.823, -9.329, 16.186], [-6.197, -3.049, 16.095], [-2.322, -7.236, 16.108], [-1.649, -0.91, 15.953], [-3.742, -0.763, 16.682], [-6.196, -4.828, 17.025], [-8.665, -9.208, 16.444], [-1.76, -3.048, 16.534], [-4.426, -7.152, 16.631], [-3.56, -2.549, 17.299], [-6.134, -6.778, 17.453], [-5.515, -0.549, 17.455], [-1.71, -4.712, 17.357], [-4.218, -8.886, 17.482], [-6.173, -8.645, 18.455], [-5.753, -2.428, 17.832], [-8.126, -6.582, 18.442], [-0.894, -0.369, 18.175], [-3.497, -4.544, 18.272], [-2.932, -0.13, 18.781], [-5.444, -4.236, 18.642], [-8.023, -8.455, 18.782], [-1.036, -2.186, 18.664], [-3.562, -6.375, 18.742], [-5.663, -6.249, 19.218], [-4.871, 0.042, 19.205], [-7.464, -3.988, 19.686], [-3.49, -8.366, 19.099], [-2.856, -2.057, 19.274]]}, "structure_relaxed_in_r2scan": {"lattice_angstrom": [[-6.377, 0.0, 0.0], [-3.188, -10.388, 0.0], [1.283, -4.262, 34.94]], "species": ["Pd", "Pd", "Pd", "Pd", "Pd", "H", "H", "H", "H", "H", "Pd", "Pd", "Pd", "Pd", "Pd", "H", "H", "H", "H", "H", "Pd", "Pd", "Pd", "H", "Pd", "Pd", "H", "H", "H", "H", "Ga", "N", "Ga", "Ga", "Ga", "N", "N", "N", "N", "N", "N", "Ga", "Ga", "Ga", "Ga", "N", "Ga", "Ga", "Ga", "N", "Ga", "N", "N", "N", "N", "N", "N", "N", "Ga", "Ga", "Ga", "Ga", "Ga", "N", "Ga", "N", "Ga", "N", "Ga", "N", "Ga", "N", "Ga", "N", "Ga", "N", "Ga", "N", "Ga", "N", "Ga", "N", "Ga", "N", "Ga", "N", "Ga", "N", "Ga", "N", "Ga", "N", "Ga", "N", "Ga", "N", "Ga", "N", "Ga", "N", "Ga", "N", "Ga", "N", "Ga", "N", "Ga", "N", "Ga", "N", "Ga", "N", "Ga", "N", "Ga", "N", "Ga", "N", "Ga", "N", "Ga", "N", "Ga", "N", "Ga", "N", "Ga", "Ga", "Ga", "Ga", "N", "N", "N", "N", "N", "N", "N", "N", "Ga", "Ga", "Ga", "Ga", "Ga", "Ga", "N", "Ga", "Ga", "N", "N", "N", "N", "N", "N", "N", "Ga", "Ga", "Ga", "Ga", "H", "H", "H", "Pd", "H", "Pd", "Pd", "Pd", "H", "H", "Pd", "H", "H", "H", "Pd", "Pd", "Pd", "Pd", "Pd", "H", "H", "H", "H", "H", "Pd", "Pd", "Pd", "Pd", "Pd", "H", "H", "H", "H", "H", "Pd", "Pd", "Pd", "Pd", "Pd", "H", "H", "H", "H", "H", "Pd", "Pd", "Pd", "Pd", "Pd", "H", "H", "H", "H", "H", "Pd", "Pd", "Pd", "Pd", "Pd", "H", "H", "H", "H", "H"], "cartesian_positions_angstrom": [[-7.449, -9.95, -14.976], [-2.279, -1.659, -14.887], [-4.846, -5.808, -14.835], [-6.842, -3.781, -14.821], [-2.945, -7.806, -14.861], [-6.674, -5.729, -14.589], [-9.431, -9.771, -14.598], [-4.47, -1.528, -14.217], [-4.531, -7.422, -13.878], [-2.108, -3.446, -13.694], [-4.732, -9.57, -13.697], [-6.817, -7.495, -13.598], [-6.084, -1.3, -13.54], [-4.132, -3.232, -13.504], [-2.408, -5.417, -13.197], [-8.551, -7.245, -13.199], [-1.734, -1.181, -13.029], [-5.792, -2.988, -12.882], [-4.204, -4.825, -12.644], [-6.953, -9.225, -12.507], [-8.69, -9.188, -12.363], [-3.39, -0.567, -12.352], [-5.968, -4.882, -12.304], [-6.187, -6.663, -12.225], [-1.681, -2.799, -12.146], [-4.453, -7.23, -12.135], [-4.114, -9.027, -12.049], [-1.489, -4.61, -11.815], [-7.965, -7.439, -10.955], [-4.814, -2.32, -10.972], [-4.813, 0.02, -10.241], [-1.594, -1.964, -10.093], [-7.962, -5.164, -10.094], [-1.652, -0.071, -10.105], [-4.822, -5.237, -10.055], [-4.798, -1.944, -10.019], [-4.748, -7.122, -9.976], [-7.957, -7.098, -9.988], [-3.222, -9.768, -9.238], [-3.202, -4.541, -9.236], [-6.413, -9.743, -9.222], [-3.17, -2.595, -9.204], [-6.334, -7.804, -9.184], [-3.196, -7.822, -9.17], [-6.414, -2.587, -9.179], [-6.398, -4.531, -9.152], [-6.386, -0.009, -7.367], [-3.194, -5.208, -7.361], [-3.202, -0.007, -7.364], [-3.194, -1.961, -7.356], [-6.383, -5.209, -7.32], [-3.177, -7.16, -7.333], [-6.375, -7.158, -7.337], [-6.382, -1.957, -7.34], [-7.981, -9.753, -6.45], [-4.791, -9.751, -6.45], [-4.779, -4.557, -6.44], [-1.608, -4.554, -6.44], [-4.785, -2.599, -6.436], [-7.966, -7.798, -6.424], [-1.601, -2.595, -6.432], [-4.779, -7.794, -6.429], [-1.598, -5.195, -4.593], [-7.97, -7.149, -4.593], [-4.78, -5.195, -4.593], [-4.782, -7.15, -4.596], [-7.972, -10.39, -4.599], [-4.782, -1.957, -4.6], [-4.783, -10.388, -4.6], [-1.595, -1.955, -4.598], [-3.188, -7.789, -3.682], [-3.188, -9.746, -3.682], [-6.377, -7.789, -3.682], [-6.377, -9.746, -3.682], [-6.377, -2.595, -3.682], [-6.377, -4.552, -3.682], [-3.188, -2.595, -3.682], [-3.188, -4.552, -3.682], [-6.377, -5.192, -1.841], [-6.377, -7.148, -1.841], [-3.188, -5.192, -1.841], [-3.188, -7.148, -1.841], [-6.377, -10.386, -1.841], [-3.188, -1.955, -1.841], [-3.188, -10.386, -1.841], [-6.377, -1.955, -1.841], [-7.971, -7.789, -0.92], [-7.971, -9.746, -0.92], [-4.783, -7.789, -0.92], [-4.783, -9.746, -0.92], [-4.783, -2.595, -0.92], [-4.783, -4.552, -0.92], [-1.594, -2.595, -0.92], [-1.594, -4.552, -0.92], [-4.783, -5.192, 0.92], [-4.783, -7.148, 0.92], [-1.594, -5.192, 0.92], [-7.971, -7.148, 0.92], [-4.783, -10.386, 0.92], [-1.594, -1.955, 0.92], [-7.971, -10.386, 0.92], [-4.783, -1.955, 0.92], [-6.377, -7.789, 1.841], [-6.377, -9.746, 1.841], [-3.188, -7.789, 1.841], [-3.188, -9.746, 1.841], [-3.188, -2.595, 1.841], [-3.188, -4.552, 1.841], [-6.377, -2.595, 1.841], [-6.377, -4.552, 1.841], [-3.188, -5.192, 3.682], [-3.188, -7.148, 3.682], [-6.377, -5.192, 3.682], [-6.377, -7.148, 3.682], [-3.188, -10.386, 3.682], [-6.377, -1.955, 3.682], [-6.377, -10.386, 3.682], [-3.188, -1.955, 3.682], [-4.782, -7.787, 4.604], [-4.783, -9.742, 4.585], [-7.972, -7.787, 4.6], [-7.973, -9.742, 4.583], [-1.59, -2.596, 4.6], [-1.593, -4.55, 4.596], [-4.786, -2.598, 4.599], [-4.782, -4.552, 4.598], [-4.794, 0.007, 6.413], [-1.6, 0.004, 6.417], [-7.964, -5.185, 6.436], [-4.776, -5.191, 6.44], [-4.792, -1.952, 6.444], [-7.974, -7.141, 6.442], [-1.583, -1.954, 6.446], [-4.78, -7.146, 6.454], [-6.387, -9.728, 7.299], [-3.198, -9.738, 7.318], [-3.181, -4.557, 7.35], [-6.368, -4.55, 7.35], [-3.19, -2.61, 7.331], [-6.385, -7.78, 7.358], [-3.183, -7.783, 7.373], [-6.372, -2.602, 7.388], [-3.243, 0.01, 9.12], [-6.38, 0.0, 9.15], [-3.188, -1.92, 9.145], [-3.136, -5.179, 9.212], [-6.39, -5.178, 9.203], [-6.402, -7.135, 9.221], [-3.174, -7.129, 9.238], [-6.372, -1.938, 9.267], [-4.819, -9.702, 9.932], [-4.76, -4.46, 9.995], [-7.998, -9.759, 9.998], [-1.569, -4.497, 10.04], [-1.629, -2.606, 10.095], [-4.799, -7.743, 10.129], [-4.73, -2.496, 10.205], [-7.978, -7.856, 10.181], [-4.841, -10.084, 10.88], [-4.753, -4.784, 10.971], [-3.143, -0.504, 11.988], [-4.93, -0.133, 12.037], [-3.736, -6.69, 12.141], [-7.62, -4.393, 12.213], [-3.09, -2.253, 12.234], [-5.477, -6.4, 12.31], [-6.26, -3.089, 12.35], [-7.327, -6.249, 12.229], [-3.802, -8.496, 12.364], [-0.273, 0.101, 12.541], [-5.798, -8.289, 12.658], [-3.25, -4.004, 12.834], [-7.605, -7.905, 12.714], [-0.522, -1.712, 13.311], [-4.998, -3.868, 13.408], [-3.067, -5.995, 13.658], [-5.743, -10.061, 13.514], [-7.726, -10.323, 13.751], [-7.236, -4.18, 13.885], [-2.126, -1.547, 14.366], [-5.013, -5.475, 14.407], [-2.962, -7.76, 14.539], [-4.371, -1.446, 14.795], [-2.862, -9.623, 14.681], [-6.827, -5.636, 14.808], [-2.364, -3.452, 14.786], [-4.957, -7.694, 14.982], [-4.208, -3.106, 15.707], [-6.724, -7.465, 15.694], [-6.212, -1.436, 15.16], [-2.444, -5.486, 15.398], [-5.176, -9.53, 15.246], [-4.282, -5.122, 16.1], [-6.819, -9.346, 16.196], [-6.216, -3.073, 16.138], [-2.337, -7.25, 16.156], [-1.61, -0.913, 15.952], [-3.768, -0.756, 16.659], [-5.965, -4.894, 16.878], [-8.659, -9.15, 16.357], [-1.723, -3.132, 16.498], [-4.422, -7.215, 16.653], [-3.553, -2.553, 17.317], [-6.152, -6.78, 17.483], [-5.539, -0.557, 17.455], [-1.745, -4.735, 17.442], [-4.236, -8.899, 17.511], [-6.18, -8.633, 18.514], [-5.833, -2.388, 17.832], [-8.121, -6.512, 18.419], [-0.964, -0.411, 18.077], [-3.404, -4.54, 18.288], [-2.94, -0.13, 18.772], [-5.467, -4.247, 18.682], [-8.054, -8.451, 18.795], [-1.055, -2.194, 18.704], [-3.604, -6.393, 18.802], [-5.563, -6.198, 19.121], [-4.897, 0.095, 19.166], [-7.39, -3.915, 19.63], [-3.507, -8.356, 19.115], [-2.966, -2.09, 19.252]]}}, {"contact_face": "(311)", "contact_strains_percent": [-4.8, -6.5], "area_angstrom2": 49.7, "formula": "H36Ga48N48Pd32", "electron_barrier_eV": 1.12, "hole_barrier_eV": 2.03, "interface_energy_J_per_m2": 0.7, "k_mesh": [4, 4, 1], "largest_force_eV_per_angstrom": 0.078, "relaxation_settled": true, "thickest_mixed_layer_angstrom": 0.0, "contact_atoms": 68, "contact_atoms_over_3.6_angstrom_from_the_semiconductors": 40, "structure_from_the_learned_potential": {"lattice_angstrom": [[3.188, 5.194, 0.0], [-6.377, 5.194, 0.0], [-2.523, 4.614, 34.886]], "species": ["H", "H", "Pd", "Pd", "Pd", "Pd", "H", "H", "H", "Pd", "Pd", "H", "H", "Pd", "Pd", "H", "H", "Pd", "H", "Pd", "H", "H", "Ga", "Ga", "Ga", "N", "N", "N", "N", "N", "N", "Ga", "Ga", "Ga", "Ga", "Ga", "Ga", "N", "N", "N", "N", "N", "N", "Ga", "Ga", "Ga", "Ga", "N", "Ga", "N", "Ga", "N", "Ga", "N", "Ga", "N", "Ga", "N", "Ga", "N", "Ga", "N", "Ga", "N", "Ga", "N", "Ga", "N", "Ga", "N", "Ga", "N", "Ga", "N", "Ga", "N", "Ga", "N", "Ga", "N", "Ga", "N", "Ga", "N", "Ga", "N", "Ga", "N", "Ga", "N", "Ga", "N", "Ga", "N", "Ga", "Ga", "Ga", "N", "N", "N", "N", "N", "N", "Ga", "Ga", "Ga", "Ga", "Ga", "N", "Ga", "N", "N", "N", "N", "N", "Ga", "Ga", "Ga", "H", "H", "H", "H", "H", "Pd", "Pd", "H", "Pd", "H", "Pd", "H", "Pd", "Pd", "H", "H", "H", "H", "Pd", "Pd", "Pd", "Pd", "H", "H", "H", "H", "Pd", "Pd", "Pd", "Pd", "H", "H", "H", "H", "Pd", "Pd", "Pd", "Pd", "H", "H", "H", "H", "Pd", "Pd", "Pd", "Pd"], "cartesian_positions_angstrom": [[-3.529, 6.932, -15.432], [-2.581, 4.074, -15.722], [0.246, 5.199, -14.426], [-3.281, 2.81, -14.688], [1.528, 2.862, -14.77], [-4.569, 5.278, -14.088], [-0.492, 4.227, -13.131], [0.71, 1.492, -13.579], [-2.166, 9.297, -13.019], [-0.876, 2.47, -13.4], [-2.436, 7.632, -13.369], [-2.576, 3.135, -13.06], [-4.13, 8.438, -13.18], [-2.175, 4.908, -12.739], [2.593, 4.934, -12.631], [-3.824, 5.667, -12.429], [-1.613, 6.548, -12.169], [0.14, 6.279, -12.014], [-1.278, 1.265, -12.017], [-4.833, 7.051, -11.916], [-1.598, 8.199, -11.003], [-1.56, 2.934, -10.953], [-1.575, 5.208, -10.151], [-4.8, 5.292, -10.127], [1.58, 5.079, -10.15], [-1.587, 8.533, -10.034], [1.575, 3.157, -10.093], [-1.585, 3.278, -9.989], [-3.157, 5.855, -9.222], [0.007, 5.841, -9.209], [-0.049, 0.614, -9.196], [-3.207, 7.806, -9.198], [-0.004, 7.788, -9.163], [0.018, 2.562, -9.164], [-3.18, 5.196, -7.362], [0.002, 5.179, -7.343], [-3.198, 10.371, -7.345], [-3.19, 3.24, -7.347], [-3.184, 8.42, -7.349], [-0.003, 3.229, -7.336], [-4.781, 5.83, -6.454], [-1.592, 5.833, -6.443], [1.59, 5.831, -6.436], [-4.78, 7.786, -6.43], [-1.594, 7.79, -6.428], [-1.597, 2.593, -6.425], [-1.594, 5.194, -4.594], [-1.596, 3.239, -4.597], [-4.782, 5.195, -4.599], [-1.594, 8.433, -4.598], [1.594, 5.192, -4.59], [1.594, 3.236, -4.598], [-3.188, 2.599, -3.682], [0.0, 5.836, -3.682], [-3.188, 7.792, -3.682], [-3.188, 5.836, -3.682], [0.0, 2.599, -3.682], [0.0, 0.642, -3.682], [0.0, 5.196, -1.841], [0.0, 3.239, -1.841], [-3.188, 5.196, -1.841], [-3.188, 3.239, -1.841], [0.0, 0.002, -1.841], [-3.188, 8.433, -1.841], [-1.594, 2.599, -0.92], [1.594, 5.836, -0.92], [-1.594, 7.792, -0.92], [-1.594, 5.836, -0.92], [1.594, 2.599, -0.92], [-4.783, 5.836, -0.92], [1.594, 5.196, 0.92], [1.594, 3.239, 0.92], [-1.594, 5.196, 0.92], [-1.594, 3.239, 0.92], [-4.783, 5.196, 0.92], [-1.594, 8.433, 0.92], [0.0, 2.599, 1.841], [0.0, 0.642, 1.841], [-3.188, 2.599, 1.841], [0.0, 5.836, 1.841], [-3.188, 7.792, 1.841], [-3.188, 5.836, 1.841], [0.0, 0.002, 3.682], [-3.188, 8.433, 3.682], [0.0, 5.196, 3.682], [0.0, 3.239, 3.682], [-3.188, 5.196, 3.682], [-3.188, 3.239, 3.682], [1.594, 2.598, 4.594], [-4.783, 5.836, 4.598], [-1.597, 2.6, 4.597], [1.594, 5.838, 4.596], [-1.591, 7.795, 4.597], [-1.593, 5.84, 4.594], [-1.592, 5.2, 6.422], [1.597, 5.195, 6.423], [-4.782, 5.2, 6.431], [-1.588, 8.437, 6.449], [1.592, 3.237, 6.444], [-1.602, 3.244, 6.45], [-3.18, 5.83, 7.341], [0.004, 5.845, 7.336], [-0.006, 0.642, 7.344], [-3.183, 7.784, 7.342], [-0.008, 2.592, 7.343], [-0.001, 7.8, 7.377], [0.004, 5.196, 9.146], [-3.203, 5.188, 9.18], [-3.188, 8.445, 9.188], [-3.165, 10.384, 9.183], [-0.023, 3.258, 9.199], [-3.191, 3.24, 9.269], [-1.579, 5.878, 10.004], [-4.774, 5.849, 10.005], [1.589, 5.866, 10.022], [-4.789, 7.753, 10.031], [-1.58, 2.62, 10.178], [-1.626, 7.826, 10.166], [-1.589, 5.515, 10.961], [1.598, 5.503, 10.979], [-2.349, 4.245, 12.214], [-3.469, 9.316, 12.115], [-3.225, 6.844, 12.206], [-4.461, 5.599, 12.119], [1.428, 3.088, 12.423], [0.053, 1.774, 12.402], [-2.173, 8.187, 12.591], [-0.934, 6.987, 12.858], [-1.322, 2.921, 12.629], [-0.008, 4.121, 12.862], [-2.096, 5.449, 13.506], [2.653, 5.501, 13.387], [1.068, 6.23, 13.652], [-4.337, 5.989, 13.81], [-2.759, 3.88, 14.345], [2.069, 4.024, 14.376], [-0.139, 7.264, 14.407], [0.352, 4.582, 14.598], [-4.406, 4.544, 14.799], [-5.391, 7.089, 15.065], [-1.379, 5.592, 15.345], [-1.99, 8.132, 15.611], [-6.031, 5.616, 15.87], [-0.351, 3.019, 15.546], [-1.473, 1.218, 16.375], [-1.868, 3.926, 16.012], [-2.741, 6.539, 16.075], [-3.561, 9.135, 15.971], [-2.67, 2.429, 16.922], [-3.728, 4.939, 17.679], [-4.244, 7.542, 16.858], [0.938, 5.045, 17.159], [0.521, 3.328, 17.402], [-0.677, 5.774, 17.867], [-1.035, 8.476, 17.301], [-5.364, 5.803, 17.752], [-1.403, 4.473, 18.939], [-2.069, 6.696, 18.619], [-2.77, 9.585, 18.754], [-0.336, 1.647, 18.715], [1.726, 5.223, 19.244], [-1.808, 2.753, 18.761], [-3.078, 5.178, 19.287], [-3.421, 7.884, 18.626]]}, "structure_relaxed_in_r2scan": {"lattice_angstrom": [[3.188, 5.194, 0.0], [-6.377, 5.194, 0.0], [-2.581, 4.65, 34.89]], "species": ["H", "H", "Pd", "Pd", "Pd", "Pd", "H", "H", "H", "Pd", "Pd", "H", "H", "Pd", "Pd", "H", "H", "Pd", "H", "Pd", "H", "H", "Ga", "Ga", "Ga", "N", "N", "N", "N", "N", "N", "Ga", "Ga", "Ga", "Ga", "Ga", "Ga", "N", "N", "N", "N", "N", "N", "Ga", "Ga", "Ga", "Ga", "N", "Ga", "N", "Ga", "N", "Ga", "N", "Ga", "N", "Ga", "N", "Ga", "N", "Ga", "N", "Ga", "N", "Ga", "N", "Ga", "N", "Ga", "N", "Ga", "N", "Ga", "N", "Ga", "N", "Ga", "N", "Ga", "N", "Ga", "N", "Ga", "N", "Ga", "N", "Ga", "N", "Ga", "N", "Ga", "N", "Ga", "N", "Ga", "Ga", "Ga", "N", "N", "N", "N", "N", "N", "Ga", "Ga", "Ga", "Ga", "Ga", "N", "Ga", "N", "N", "N", "N", "N", "Ga", "Ga", "Ga", "H", "H", "H", "H", "H", "Pd", "Pd", "H", "Pd", "H", "Pd", "H", "Pd", "Pd", "H", "H", "H", "H", "Pd", "Pd", "Pd", "Pd", "H", "H", "H", "H", "Pd", "Pd", "Pd", "Pd", "H", "H", "H", "H", "Pd", "Pd", "Pd", "Pd", "H", "H", "H", "H", "Pd", "Pd", "Pd", "Pd"], "cartesian_positions_angstrom": [[-3.47, 6.961, -15.425], [-2.554, 4.061, -15.771], [0.26, 5.18, -14.339], [-3.239, 2.801, -14.717], [1.548, 2.843, -14.745], [-4.542, 5.255, -14.1], [-0.518, 4.227, -13.038], [0.701, 1.593, -13.589], [-2.154, 9.338, -13.003], [-0.868, 2.504, -13.373], [-2.434, 7.695, -13.348], [-2.576, 3.116, -13.021], [-4.097, 8.479, -13.13], [-2.157, 4.935, -12.723], [2.629, 4.989, -12.614], [-3.823, 5.694, -12.507], [-1.646, 6.579, -12.174], [0.112, 6.439, -12.022], [-1.306, 1.28, -12.045], [-4.805, 7.05, -11.913], [-1.607, 8.21, -10.992], [-1.56, 2.934, -10.935], [-1.581, 5.212, -10.183], [-4.802, 5.305, -10.131], [1.575, 5.084, -10.196], [-1.593, 8.539, -10.022], [1.568, 3.16, -10.078], [-1.587, 3.277, -9.973], [-3.154, 5.857, -9.216], [0.002, 5.835, -9.215], [-0.06, 0.616, -9.197], [-3.213, 7.808, -9.194], [-0.009, 7.785, -9.164], [0.015, 2.562, -9.156], [-3.18, 5.196, -7.368], [-0.001, 5.179, -7.354], [-3.203, 10.371, -7.353], [-3.193, 3.238, -7.343], [-3.187, 8.423, -7.34], [-0.006, 3.23, -7.327], [-4.784, 5.829, -6.455], [-1.592, 5.833, -6.443], [1.585, 5.831, -6.437], [-4.782, 7.786, -6.429], [-1.596, 7.79, -6.427], [-1.6, 2.593, -6.424], [-1.594, 5.194, -4.597], [-1.596, 3.239, -4.592], [-4.782, 5.195, -4.603], [-1.594, 8.433, -4.594], [1.593, 5.192, -4.594], [1.595, 3.236, -4.594], [-3.188, 2.599, -3.682], [0.0, 5.836, -3.682], [-3.188, 7.792, -3.682], [-3.188, 5.836, -3.682], [0.0, 2.599, -3.682], [0.0, 0.642, -3.682], [0.0, 5.196, -1.841], [0.0, 3.239, -1.841], [-3.188, 5.196, -1.841], [-3.188, 3.239, -1.841], [0.0, 0.002, -1.841], [-3.188, 8.433, -1.841], [-1.594, 2.599, -0.92], [1.594, 5.836, -0.92], [-1.594, 7.792, -0.92], [-1.594, 5.836, -0.92], [1.594, 2.599, -0.92], [-4.783, 5.836, -0.92], [1.594, 5.196, 0.92], [1.594, 3.239, 0.92], [-1.594, 5.196, 0.92], [-1.594, 3.239, 0.92], [-4.783, 5.196, 0.92], [-1.594, 8.433, 0.92], [0.0, 2.599, 1.841], [0.0, 0.642, 1.841], [-3.188, 2.599, 1.841], [0.0, 5.836, 1.841], [-3.188, 7.792, 1.841], [-3.188, 5.836, 1.841], [0.0, 0.002, 3.682], [-3.188, 8.433, 3.682], [0.0, 5.196, 3.682], [0.0, 3.239, 3.682], [-3.188, 5.196, 3.682], [-3.188, 3.239, 3.682], [1.595, 2.596, 4.594], [-4.782, 5.836, 4.592], [-1.596, 2.598, 4.598], [1.595, 5.838, 4.589], [-1.59, 7.794, 4.599], [-1.592, 5.84, 4.587], [-1.582, 5.199, 6.417], [1.604, 5.195, 6.42], [-4.774, 5.201, 6.428], [-1.578, 8.437, 6.446], [1.599, 3.239, 6.438], [-1.593, 3.244, 6.444], [-3.169, 5.835, 7.322], [0.013, 5.846, 7.328], [0.001, 0.644, 7.332], [-3.176, 7.788, 7.343], [0.001, 2.592, 7.343], [0.01, 7.798, 7.378], [0.02, 5.195, 9.143], [-3.183, 5.197, 9.165], [-3.178, 8.448, 9.179], [-3.149, 10.386, 9.176], [-0.002, 3.258, 9.19], [-3.17, 3.249, 9.255], [-1.562, 5.896, 9.982], [-4.755, 5.851, 9.977], [1.604, 5.875, 10.011], [-4.772, 7.752, 10.046], [-1.562, 2.633, 10.182], [-1.608, 7.853, 10.177], [-1.571, 5.548, 10.941], [1.61, 5.512, 10.968], [-2.281, 4.292, 12.209], [-3.485, 9.343, 12.104], [-3.158, 6.732, 12.293], [-4.485, 5.576, 12.11], [1.441, 3.067, 12.446], [-0.014, 1.729, 12.398], [-2.202, 8.171, 12.566], [-0.97, 6.99, 12.884], [-1.334, 2.927, 12.645], [0.005, 4.054, 12.751], [-2.131, 5.457, 13.538], [2.656, 5.505, 13.372], [1.075, 6.198, 13.699], [-4.408, 5.909, 13.77], [-2.749, 3.885, 14.363], [1.996, 3.996, 14.335], [-0.146, 7.257, 14.412], [0.342, 4.581, 14.567], [-4.408, 4.522, 14.829], [-5.415, 7.041, 15.104], [-1.409, 5.589, 15.27], [-1.967, 8.12, 15.712], [-6.028, 5.582, 15.948], [-0.248, 3.112, 15.588], [-1.527, 1.165, 16.418], [-1.871, 3.898, 16.008], [-2.758, 6.492, 16.153], [-3.586, 9.099, 15.914], [-2.629, 2.462, 16.989], [-3.805, 4.936, 17.746], [-4.228, 7.544, 16.842], [0.817, 5.066, 17.193], [0.501, 3.327, 17.404], [-0.722, 5.744, 17.949], [-1.057, 8.458, 17.301], [-5.436, 5.762, 17.792], [-1.537, 4.494, 19.063], [-2.033, 6.81, 18.711], [-2.86, 9.604, 18.891], [-0.353, 1.65, 18.776], [1.706, 5.261, 19.3], [-1.862, 2.783, 18.734], [-3.158, 5.242, 19.336], [-3.449, 7.92, 18.594]]}}, {"contact_face": "(100)", "contact_strains_percent": [5.6, -6.8], "area_angstrom2": 33.1, "formula": "H25Ga33N32Pd26", "electron_barrier_eV": 1.27, "hole_barrier_eV": 1.88, "interface_energy_J_per_m2": 0.91, "rough_electron_barriers_at_the_semiconductors_upper_and_lower_faces_from_the_field_in_its_middle_eV": [1.5, 1.04], "k_mesh": [6, 6, 1], "largest_force_eV_per_angstrom": 0.052, "relaxation_settled": true, "thickest_mixed_layer_angstrom": 1.0, "contact_atoms": 51, "contact_atoms_over_3.6_angstrom_from_the_semiconductors": 34, "structure_from_the_learned_potential": {"lattice_angstrom": [[3.188, 5.194, 0.0], [-3.188, 5.194, 0.0], [-2.155, -1.35, 37.178]], "species": ["H", "Pd", "Pd", "Pd", "Pd", "H", "H", "Pd", "H", "Pd", "Ga", "H", "Ga", "N", "Ga", "N", "N", "N", "Ga", "Ga", "Ga", "Ga", "N", "N", "N", "N", "Ga", "Ga", "Ga", "N", "Ga", "N", "Ga", "N", "Ga", "N", "Ga", "N", "Ga", "N", "Ga", "N", "Ga", "N", "Ga", "N", "Ga", "N", "Ga", "N", "Ga", "N", "Ga", "N", "Ga", "N", "Ga", "N", "Ga", "N", "Ga", "Ga", "N", "N", "N", "N", "Ga", "Ga", "Ga", "Ga", "N", "N", "N", "N", "Ga", "Ga", "H", "Pd", "H", "Pd", "Pd", "Pd", "H", "H", "H", "Pd", "Pd", "Pd", "Pd", "H", "H", "H", "Pd", "Pd", "Pd", "Pd", "H", "H", "H", "H", "Pd", "Pd", "Pd", "Pd", "H", "H", "H", "H", "Pd", "Pd", "Pd", "Pd", "H", "H", "H", "H"], "cartesian_positions_angstrom": [[-0.204, 5.88, -14.471], [-2.134, 4.99, -14.412], [1.6, 5.927, -14.281], [-0.536, 7.796, -14.224], [-0.084, 3.172, -13.876], [1.104, 8.466, -13.885], [-0.188, 3.916, -12.34], [-0.402, 5.674, -12.38], [1.43, 5.839, -11.966], [-0.006, 0.639, -12.091], [1.541, 2.656, -11.996], [-1.597, 2.917, -10.998], [-1.585, 5.205, -10.178], [1.591, 3.259, -10.146], [1.6, 5.206, -10.115], [-1.606, 3.247, -10.029], [0.001, 5.832, -9.198], [0.012, 0.644, -9.182], [0.017, 2.588, -9.187], [-0.028, 7.777, -9.189], [0.0, 5.189, -7.345], [0.002, 10.375, -7.337], [0.004, 3.235, -7.362], [-0.008, 8.422, -7.362], [-1.593, 5.829, -6.438], [1.595, 5.83, -6.44], [1.594, 7.786, -6.438], [-1.596, 7.786, -6.428], [1.594, 5.195, -4.591], [1.593, 3.239, -4.602], [-1.593, 5.192, -4.591], [-1.595, 3.236, -4.608], [0.0, 2.599, -3.682], [0.0, 0.642, -3.682], [0.0, 7.792, -3.682], [0.0, 5.836, -3.682], [0.0, 0.002, -1.841], [0.0, 8.433, -1.841], [0.0, 5.196, -1.841], [0.0, 3.239, -1.841], [1.594, 2.599, -0.92], [-1.594, 5.836, -0.92], [-1.594, 2.599, -0.92], [1.594, 5.836, -0.92], [-1.594, 5.196, 0.92], [-1.594, 3.239, 0.92], [1.594, 5.196, 0.92], [1.594, 3.239, 0.92], [0.0, 7.792, 1.841], [0.0, 5.836, 1.841], [0.0, 2.599, 1.841], [0.0, 0.642, 1.841], [0.0, 5.196, 3.682], [0.0, 3.239, 3.682], [0.0, 0.002, 3.682], [0.0, 8.433, 3.682], [-1.594, 2.602, 4.601], [1.594, 5.839, 4.587], [1.595, 2.598, 4.603], [-1.594, 5.836, 4.596], [1.594, 5.2, 6.416], [-1.592, 5.204, 6.436], [-1.595, 3.248, 6.444], [1.595, 3.241, 6.448], [-0.009, 0.649, 7.327], [0.011, 5.843, 7.334], [-0.006, 2.6, 7.36], [0.007, 7.795, 7.366], [3.133, 5.202, 9.162], [0.059, 5.207, 9.174], [-0.007, 3.265, 9.212], [-0.004, 8.453, 9.222], [-1.594, 5.871, 9.909], [1.602, 5.889, 10.084], [-1.602, 7.806, 10.109], [1.591, 7.815, 10.211], [-1.615, 5.497, 10.87], [1.714, 5.474, 12.22], [-0.873, 8.721, 12.205], [0.167, 2.938, 12.304], [-2.24, 4.096, 12.396], [-0.562, 7.021, 12.421], [-0.522, 4.668, 12.497], [0.124, 1.125, 12.515], [1.609, 5.369, 13.998], [0.53, 0.992, 14.344], [-0.237, 4.962, 14.351], [1.353, 7.491, 14.516], [2.147, 3.655, 14.499], [-0.884, 6.697, 14.668], [0.738, 9.229, 14.727], [-0.113, 2.728, 14.741], [-0.691, 6.855, 16.506], [-2.234, 4.323, 16.525], [1.703, 5.544, 16.57], [0.135, 3.0, 16.524], [1.106, 7.262, 16.753], [-0.464, 4.794, 16.791], [0.258, 0.809, 16.818], [1.886, 3.489, 16.766], [2.091, 3.632, 18.661], [0.496, 1.039, 18.636], [1.264, 7.496, 18.622], [-0.31, 4.916, 18.665], [0.664, 9.218, 18.965], [-0.92, 6.653, 18.96], [-0.173, 2.77, 18.896], [1.449, 5.359, 18.914], [1.66, 5.595, 20.822], [0.031, 2.919, 20.722], [-2.352, 4.278, 20.772], [-0.759, 6.811, 20.794], [0.172, 1.018, 20.962], [1.803, 3.377, 21.022], [-0.566, 4.68, 21.13], [0.929, 7.048, 21.45]]}, "structure_relaxed_in_r2scan": {"lattice_angstrom": [[3.188, 5.194, 0.0], [-3.188, 5.194, 0.0], [-2.201, -1.361, 37.183]], "species": ["H", "Pd", "Pd", "Pd", "Pd", "H", "H", "Pd", "H", "Pd", "Ga", "H", "Ga", "N", "Ga", "N", "N", "N", "Ga", "Ga", "Ga", "Ga", "N", "N", "N", "N", "Ga", "Ga", "Ga", "N", "Ga", "N", "Ga", "N", "Ga", "N", "Ga", "N", "Ga", "N", "Ga", "N", "Ga", "N", "Ga", "N", "Ga", "N", "Ga", "N", "Ga", "N", "Ga", "N", "Ga", "N", "Ga", "N", "Ga", "N", "Ga", "Ga", "N", "N", "N", "N", "Ga", "Ga", "Ga", "Ga", "N", "N", "N", "N", "Ga", "Ga", "H", "Pd", "H", "Pd", "Pd", "Pd", "H", "H", "H", "Pd", "Pd", "Pd", "Pd", "H", "H", "H", "Pd", "Pd", "Pd", "Pd", "H", "H", "H", "H", "Pd", "Pd", "Pd", "Pd", "H", "H", "H", "H", "Pd", "Pd", "Pd", "Pd", "H", "H", "H", "H"], "cartesian_positions_angstrom": [[-0.181, 5.964, -14.507], [-2.086, 5.041, -14.427], [1.611, 5.934, -14.328], [-0.521, 7.823, -14.214], [-0.06, 3.178, -13.917], [1.124, 8.532, -13.974], [-0.164, 3.897, -12.378], [-0.378, 5.654, -12.398], [1.415, 5.946, -11.888], [-0.042, 0.583, -12.137], [1.496, 2.58, -11.996], [-1.606, 2.918, -10.986], [-1.594, 5.206, -10.198], [1.585, 3.256, -10.154], [1.601, 5.209, -10.124], [-1.61, 3.247, -10.019], [-0.003, 5.831, -9.193], [0.014, 0.644, -9.167], [0.016, 2.587, -9.187], [-0.039, 7.776, -9.194], [-0.002, 5.19, -7.35], [0.002, 10.376, -7.338], [0.002, 3.236, -7.358], [-0.012, 8.423, -7.36], [-1.594, 5.83, -6.432], [1.593, 5.831, -6.435], [1.591, 7.785, -6.442], [-1.599, 7.786, -6.428], [1.593, 5.195, -4.593], [1.594, 3.239, -4.598], [-1.593, 5.192, -4.591], [-1.595, 3.236, -4.606], [0.0, 2.599, -3.682], [0.0, 0.642, -3.682], [0.0, 7.792, -3.682], [0.0, 5.836, -3.682], [0.0, 0.002, -1.841], [0.0, 8.433, -1.841], [0.0, 5.196, -1.841], [0.0, 3.239, -1.841], [1.594, 2.599, -0.92], [-1.594, 5.836, -0.92], [-1.594, 2.599, -0.92], [1.594, 5.836, -0.92], [-1.594, 5.196, 0.92], [-1.594, 3.239, 0.92], [1.594, 5.196, 0.92], [1.594, 3.239, 0.92], [0.0, 7.792, 1.841], [0.0, 5.836, 1.841], [0.0, 2.599, 1.841], [0.0, 0.642, 1.841], [0.0, 5.196, 3.682], [0.0, 3.239, 3.682], [0.0, 0.002, 3.682], [0.0, 8.433, 3.682], [-1.596, 2.601, 4.604], [1.594, 5.84, 4.585], [1.594, 2.597, 4.605], [-1.594, 5.836, 4.595], [1.589, 5.2, 6.418], [-1.597, 5.204, 6.438], [-1.602, 3.248, 6.447], [1.588, 3.242, 6.449], [-0.013, 0.649, 7.328], [0.005, 5.844, 7.333], [-0.013, 2.599, 7.366], [-0.002, 7.796, 7.374], [3.123, 5.203, 9.168], [0.048, 5.206, 9.176], [-0.019, 3.265, 9.216], [-0.022, 8.453, 9.228], [-1.603, 5.868, 9.912], [1.59, 5.892, 10.074], [-1.619, 7.805, 10.136], [1.576, 7.815, 10.229], [-1.621, 5.494, 10.869], [1.727, 5.479, 12.225], [-0.8, 8.693, 12.266], [0.197, 2.923, 12.336], [-2.212, 4.087, 12.41], [-0.539, 6.992, 12.427], [-0.476, 4.704, 12.517], [0.118, 1.148, 12.495], [1.658, 5.382, 13.952], [0.527, 0.96, 14.353], [-0.237, 4.932, 14.378], [1.366, 7.484, 14.531], [2.133, 3.614, 14.509], [-0.922, 6.648, 14.696], [0.712, 9.21, 14.753], [-0.096, 2.709, 14.804], [-0.694, 6.824, 16.525], [-2.237, 4.297, 16.54], [1.706, 5.525, 16.564], [0.135, 2.971, 16.564], [1.138, 7.278, 16.671], [-0.451, 4.853, 16.739], [0.266, 0.794, 16.828], [1.911, 3.526, 16.682], [2.088, 3.602, 18.657], [0.5, 1.009, 18.67], [1.271, 7.474, 18.608], [-0.31, 4.897, 18.66], [0.692, 9.219, 18.936], [-0.846, 6.71, 18.905], [-0.166, 2.845, 18.842], [1.466, 5.348, 18.899], [1.677, 5.591, 20.797], [0.05, 2.916, 20.717], [-2.367, 4.181, 20.753], [-0.763, 6.771, 20.808], [0.168, 1.092, 20.632], [1.852, 3.379, 21.032], [-0.604, 4.774, 21.114], [0.926, 7.057, 21.389]]}}], "notes_on_the_results": {"notes": ["the search could add or remove atoms at the chemical potentials given, as if from a reservoir, and the interface energy includes what that gained; had the two crystals been their only source, with pure elements left over, the same cells would give 0.94 J/m², or less if those elements reacted in turn"]}, "run_times": ["structure search with the learned potential PET-MAD, 3 runs (116 to 222 atoms): 660 to 835 s each on 16 vCPUs (AMD EPYC, Intel Xeon).", "r²SCAN relaxation in our DFT code, 3 runs (116 to 222 atoms): 172 to 292 s each on 16 vCPUs (AMD EPYC).", "r²SCAN single point in our DFT code (222 atoms): 1,844 s on 16 vCPUs (Intel Xeon).", "r²SCAN single point in our DFT code, 2 runs (116 to 164 atoms): 143 to 158 s each on 16 vCPUs (AMD EPYC)."]}